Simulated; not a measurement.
{"material": "monolayer PdSe₂ on Co(0001)", "family": "contacts to monolayer semiconductors", "design": {"channel": "PdSe2", "contact": "Co", "face": null}, "method": "r²SCAN+rVV10 with PAW at 420 eV and 0.1 eV of Gaussian smearing relaxes one sheet on a slab at least 6.5 Å thick, from a structure that the learned potential PET-MAD has chosen and relaxed. A metal's values are the mean of two thicknesses. The free sheet's band edges are HSE06's, with spin–orbit shifts from r²SCAN in VASP.", "check_against_measurements": {"summary": "Against published spectra of 18 monolayers on clean conductors (such as those of Bruix et al.), hole barriers were 0.20 eV off (root mean square, and 0.64 at worst), and the change from one channel to another 0.13 eV off, while three monolayer transistors' electron barriers (Xing et al. and Liu et al.) were 0.16 to 0.63 eV under the calculated ones. The change from one contact to another is much less sure: in those spectra it was 0.23 eV off, no better than predicting no change (0.20), and in devices, mostly of thicker flakes that were calculated as one sheet, it was 0.34 eV off against 0.42, a gain that rests on one laboratory's series, with only 5 of 14 large calculated changes measured at half their size or more. One more measured contact gave no result, as its relaxation didn't settle. A later comparison, with one spectrum each of MoSSe, WSSe, PtTe₂, phosphorene, arsenene and PbI₂ (such as that of Sakano et al.), was worse: their hole barriers were 0.38 eV off (0.73 for phosphorene), and a change of channel 0.41 eV, against 0.73 for predicting none. Beyond those, only the dichalcogenides of Mo and W, PtSe₂, InSe and GaSe were compared. The other properties, the metallic compounds and most of the other contacts weren't.", "properties": {"electron barrier": {"bar": "missed, with an error of 0.23 eV in a change of contact in spectra, against 0.20 for predicting no change, though it met the bar in devices and, over all the spectra, for a change of channel", "least_change_taken_as_resolved": "0.45 eV"}, "hole barrier": {"bar": "missed, with an error of 0.23 eV in a change of contact in spectra, against 0.20 for predicting no change, though it met the bar in devices and, over all the spectra, for a change of channel", "least_change_taken_as_resolved": "0.45 eV"}}, "failed": {"a barrier's change between two contacts, against spectra": "an error in a change of 0.23 eV, against a bar of 0.40 and 0.20 for predicting no change, though it beat that against devices"}}, "no_result": "The atoms were still rearranging after 6 steps of relaxation.", "run_times": ["starting structure from the learned potential PET-MAD, 2 runs (180 to 210 atoms): 126 to 233 s each on 16 vCPUs (AMD EPYC, Intel Xeon).", "r²SCAN+rVV10 relaxation in our DFT code, 5 runs (180 to 210 atoms): 6,048 to 13,873 s each on 60 vCPUs (AMD EPYC, Intel Xeon)."]}